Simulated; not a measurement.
{"material": "amorphous SiO₂/largely crystalline HfO₂ with an oxide layer of 75% Be and 25% Ce", "family": "dipole layers between amorphous silica and largely crystalline hafnia", "design": {"dopant": "Be", "codopant": "Ce", "share": 25}, "added_cations_1e14_per_cm2": {"Be": 5.44, "Ce": 1.81}, "method": "Learned potentials made this structure. NEP89 quenched the two films, and PET-MAD relaxed them, and then, with every mass set to 25 u, melted the middle of the stack at 5000 K, held it at 3200 K for 4.5 ps, cooled it to 1400 K in 9 ps and then to 100 K, and relaxed it. r²SCAN at 500 eV (PAW, Γ point, dipole correction) then relaxed it for up to 12 steps, towards 0.12 eV/Å. Atoms tagged 0 stayed where the potentials put them, and those tagged 2 moved as one body. The undoped stacks' and crystalline oxides' values were calculated beforehand in the DFT code, with the same PAW files. A threshold shift is the vacuum step of a blank, which is the same stack with a layer of HfO₂, less this stack's.", "check_against_measurements": "This method missed its check: for six elements, differences between mean shifts were 0.32 V off, where 0.25 was allowed and predicting no change gives 0.44. That supports a large change's direction, and not its size. The other quantities are unchecked. No measured shift was compared for Be. No measured shift was compared for Ce.", "limits": "There is no silicon channel, gate metal or fixed charge, and the layer was put at the interface by hand. The potentials have no explicit long-range electrostatics. PET-MAD's energies favour large dipoles more than r²SCAN's do, so it probably exaggerates differences between layers. The slab's free faces can set its gap. The melt's height is fixed by an assumed volume for each oxide, which the added thickness mostly repeats.", "note": "This is one small glass. Its step scatters from glass to glass by 0.6 to 1.2 V, depending on the layer, so only the mean of many is a prediction. A state's shares are as the DFT code divides it among the atoms, and another division would give other shares.", "zero_of_the_shifts": "The blank only adds HfO₂ to HfO₂, which should shift nothing, yet its vacuum step lies 0.26 ± 0.05 V from that of the stack with no layer, for an unknown cause. So the zero of these shifts is unsure by about that much, and those from the blank were mostly more negative than the measured ones. This layer's mean shift is negative from the blank and positive from the stack with no layer, so the calculation doesn't show which way it moves a threshold.", "threshold_shift_of_all_cells_V": {"mean": -0.1, "standard_error": 0.067, "cells": 124, "mean_from_the_stack_with_no_layer": 0.153}, "r2SCAN": {"vacuum_step_hafnia_less_silica_eV": -2.306, "slab_gap_eV": 0.535, "highest_filled_state_shares": {"O": 0.94, "Si": 0.02, "Hf": 0.0, "Be": 0.04, "Ce": 0.0}, "lowest_empty_state_shares": {"O": 0.03, "Si": 0.0, "Hf": 0.0, "Be": 0.0, "Ce": 0.97}, "threshold_shift_V": 0.884, "largest_force_left_eV_per_angstrom": 0.094, "dopants": {"Be": {"effective_coordination_number": 3.14, "oxygen_bond_angstrom": 1.564, "share_of_its_oxygens_on_Si": 0.5, "share_of_its_oxygens_on_Hf": 0.61}, "Ce": {"effective_coordination_number": 3.9, "oxygen_bond_angstrom": 2.184, "share_of_its_oxygens_on_Si": 0.33, "share_of_its_oxygens_on_Hf": 0.67}}, "Si_O_Si_bridges": 42, "oxygens_on_one_Si": 12, "O_O_bonds": 0}, "structure_from_the_learned_potentials": {"cell_angstrom": [10.5, 10.5, 28.0], "elements": "O O Si O O O O O O Si Si O Si Si Si O O O Si O O O Si O O O Si Si O O Si O O O Si O Si O O Si O O O O O Si O Si O Si Si O O Si Si Si O O O O O Si O O O O Si Si O O O O Hf Hf O Hf O O Hf O Hf O O Hf Hf O Hf O Hf O O O O O O Hf O O O O O Hf O Hf O O Hf Hf O O Hf O O O O O O O O O Hf O O O O Hf O O Hf Hf Hf O O Hf O Hf Hf O O O O O Hf O O O O Be O O O O Ce Be Be Be O Be O Ce O Be", "tags": "100001000111110101000100000111101001000111011101100111001001000100101010111212121111222121222211111122111121212122212122121122121111222222221122111111111111111111", "positions_angstrom": [[5.122, 4.462, 10.151], [2.27, 1.735, 8.378], [4.449, 5.534, 6.181], [8.019, 7.15, 5.188], [8.524, 3.012, 6.412], [10.465, 5.009, 10.474], [5.318, 6.712, 5.44], [0.569, 9.319, 8.628], [6.514, 10.289, 7.678], [2.802, 0.734, 9.615], [2.749, 7.386, 11.781], [5.84, 8.583, 9.748], [3.776, 0.999, 14.87], [8.521, 5.4, 13.47], [6.81, 8.898, 8.496], [9.691, 0.265, 11.732], [5.598, 1.404, 5.815], [8.328, 9.042, 9.105], [6.651, 0.181, 6.08], [6.735, 7.722, 7.386], [9.37, 0.597, 7.832], [1.665, 0.327, 10.678], [8.494, 4.187, 7.525], [1.124, 5.967, 8.304], [9.398, 8.479, 6.879], [2.342, 7.92, 7.157], [1.857, 1.486, 6.79], [9.848, 3.52, 10.138], [5.751, 10.264, 11.762], [3.673, 6.033, 12.01], [0.561, 1.076, 11.603], [7.057, 4.287, 8.226], [7.55, 4.557, 12.472], [2.818, 5.676, 6.087], [5.484, 4.293, 8.57], [1.181, 1.343, 13.066], [4.62, 2.615, 6.313], [8.17, 0.663, 5.643], [8.886, 5.684, 7.109], [5.447, 8.727, 11.334], [1.706, 7.566, 13.053], [8.374, 3.089, 10.629], [1.88, 10.378, 6.558], [3.8, 8.565, 11.509], [8.447, 2.143, 13.116], [1.325, 5.647, 9.855], [4.791, 5.529, 7.776], [3.81, 4.605, 11.126], [6.206, 7.686, 12.269], [1.972, 9.331, 7.792], [1.638, 6.504, 6.837], [0.384, 2.491, 10.778], [8.185, 10.204, 13.973], [7.588, 3.002, 12.016], [9.27, 1.555, 6.508], [6.573, 7.714, 5.766], [1.722, 7.052, 10.569], [0.367, 1.914, 6.232], [4.869, 4.063, 5.581], [4.392, 1.223, 13.41], [4.868, 2.918, 7.915], [9.285, 6.987, 6.227], [3.149, 9.836, 8.784], [6.154, 2.324, 11.806], [9.59, 3.572, 8.553], [6.321, 9.27, 5.294], [4.999, 1.194, 11.874], [9.541, 9.507, 8.135], [4.025, 1.317, 10.549], [3.066, 2.214, 5.993], [2.549, 4.613, 10.097], [0.346, 6.641, 5.835], [4.785, 4.807, 18.514], [8.254, 4.496, 18.744], [5.402, 6.768, 17.306], [3.166, 0.8, 21.275], [6.952, 0.71, 19.035], [8.416, 9.892, 20.796], [7.833, 9.275, 15.525], [6.665, 7.486, 22.809], [10.204, 1.68, 17.211], [3.475, 9.924, 15.148], [10.046, 5.584, 18.96], [6.576, 1.486, 17.158], [10.166, 6.047, 21.286], [3.162, 4.673, 22.76], [8.419, 3.383, 22.382], [9.669, 8.261, 15.746], [4.917, 8.634, 22.38], [9.741, 6.25, 12.964], [1.417, 7.164, 20.994], [4.914, 1.918, 20.989], [4.916, 7.166, 20.991], [3.164, 9.924, 22.743], [7.424, 6.257, 14.332], [8.491, 9.852, 18.767], [1.32, 0.438, 17.003], [10.166, 0.574, 19.098], [8.543, 0.296, 16.913], [7.783, 8.127, 17.921], [10.164, 7.486, 22.809], [3.166, 6.047, 21.286], [2.922, 0.754, 19.049], [1.568, 5.039, 18.264], [4.63, 1.581, 16.225], [10.227, 2.09, 15.246], [6.665, 6.05, 21.283], [2.993, 2.162, 17.512], [10.17, 2.233, 22.802], [6.468, 3.817, 17.581], [8.416, 8.637, 22.381], [2.511, 2.072, 15.172], [8.421, 4.642, 20.803], [1.42, 1.917, 20.984], [1.411, 9.889, 20.796], [8.778, 2.793, 18.056], [6.668, 9.929, 22.752], [5.297, 4.508, 14.906], [4.921, 9.89, 20.797], [10.171, 4.676, 22.76], [1.611, 9.782, 18.611], [3.166, 2.23, 22.809], [6.656, 5.811, 19.205], [3.467, 7.182, 15.241], [4.911, 4.64, 20.803], [4.915, 3.383, 22.384], [6.154, 8.26, 14.916], [6.666, 4.676, 22.754], [4.717, 8.437, 16.351], [7.065, 4.5, 15.699], [9.69, 7.136, 17.381], [3.14, 5.853, 19.173], [8.414, 7.166, 20.992], [10.168, 0.798, 21.276], [6.666, 2.236, 22.805], [1.416, 8.633, 22.38], [6.666, 0.8, 21.277], [3.168, 7.484, 22.812], [10.165, 9.927, 22.751], [8.417, 1.917, 20.989], [2.848, 8.676, 17.463], [4.392, 2.889, 18.661], [1.419, 3.382, 22.382], [1.416, 4.638, 20.801], [6.114, 10.028, 16.652], [1.124, 3.053, 17.915], [8.862, 4.284, 14.648], [0.713, 6.26, 13.187], [3.156, 4.367, 17.057], [1.004, 6.4, 16.892], [7.459, 2.468, 15.599], [10.312, 8.585, 18.596], [3.323, 4.596, 14.348], [1.06, 1.852, 14.438], [6.822, 6.84, 17.94], [8.826, 2.636, 14.605], [8.117, 5.758, 17.097], [8.755, 0.565, 12.859], [3.72, 3.605, 12.371], [1.752, 8.232, 15.316], [1.447, 5.188, 14.016], [6.477, 7.352, 13.697]]}, "structure_after_r2SCAN": {"cell_angstrom": [10.5, 10.5, 28.0], "elements": "O O Si O O O O O O Si Si O Si Si Si O O O Si O O O Si O O O Si Si O O Si O O O Si O Si O O Si O O O O O Si O Si O Si Si O O Si Si Si O O O O O Si O O O O Si Si O O O O Hf Hf O Hf O O Hf O Hf O O Hf Hf O Hf O Hf O O O O O O Hf O O O O O Hf O Hf O O Hf Hf O O Hf O O O O O O O O O Hf O O O O Hf O O Hf Hf Hf O O Hf O Hf Hf O O O O O Hf O O O O Be O O O O Ce Be Be Be O Be O Ce O Be", "tags": "100001000111110101000100000111101001000111011101100111001001000100101010111212121111222121222211111122111121212122212122121122121111222222221122111111111111111111", "positions_angstrom": [[5.121, 4.509, 10.151], [2.27, 1.735, 8.378], [4.449, 5.534, 6.181], [8.019, 7.15, 5.188], [8.524, 3.012, 6.412], [10.46, 5.045, 10.476], [5.318, 6.712, 5.44], [0.569, 9.319, 8.628], [6.514, 10.289, 7.678], [2.796, 0.736, 9.594], [2.724, 7.491, 11.724], [5.799, 8.598, 9.712], [3.748, 1.15, 14.763], [8.498, 5.537, 13.341], [6.81, 8.898, 8.496], [9.665, 0.33, 11.661], [5.598, 1.404, 5.815], [8.325, 9.042, 9.109], [6.651, 0.181, 6.08], [6.735, 7.722, 7.386], [9.37, 0.597, 7.832], [1.659, 0.334, 10.659], [8.494, 4.187, 7.525], [1.124, 5.967, 8.304], [9.398, 8.479, 6.879], [2.342, 7.92, 7.157], [1.857, 1.486, 6.79], [9.853, 3.562, 10.125], [5.767, 10.317, 11.702], [3.642, 6.137, 11.979], [0.551, 1.107, 11.548], [7.057, 4.287, 8.226], [7.477, 4.661, 12.415], [2.818, 5.676, 6.087], [5.484, 4.293, 8.57], [1.166, 1.361, 13.018], [4.62, 2.615, 6.313], [8.17, 0.663, 5.643], [8.886, 5.684, 7.109], [5.419, 8.787, 11.279], [1.67, 7.727, 12.983], [8.369, 3.175, 10.602], [1.88, 10.378, 6.558], [3.768, 8.671, 11.461], [8.421, 2.25, 13.044], [1.311, 5.682, 9.851], [4.791, 5.529, 7.776], [3.811, 4.695, 11.109], [6.143, 7.726, 12.212], [1.972, 9.331, 7.792], [1.638, 6.504, 6.837], [0.395, 2.531, 10.746], [8.155, 10.314, 13.861], [7.548, 3.104, 11.956], [9.27, 1.555, 6.508], [6.573, 7.714, 5.766], [1.695, 7.103, 10.542], [0.367, 1.914, 6.232], [4.869, 4.063, 5.581], [4.392, 1.304, 13.318], [4.868, 2.918, 7.915], [9.285, 6.987, 6.227], [3.149, 9.836, 8.784], [6.135, 2.395, 11.726], [9.59, 3.572, 8.553], [6.321, 9.27, 5.294], [5.009, 1.24, 11.795], [9.541, 9.507, 8.135], [4.011, 1.355, 10.507], [3.066, 2.214, 5.993], [2.541, 4.662, 10.108], [0.346, 6.641, 5.835], [4.776, 5.012, 18.363], [8.241, 4.674, 18.6], [5.379, 6.952, 17.187], [3.155, 0.994, 21.117], [6.949, 0.898, 18.897], [8.405, 10.086, 20.638], [7.823, 9.419, 15.422], [6.654, 7.681, 22.652], [10.186, 1.863, 17.074], [3.437, 10.081, 15.072], [10.036, 5.773, 18.808], [6.553, 1.672, 17.033], [10.155, 6.242, 21.128], [3.151, 4.868, 22.602], [8.408, 3.577, 22.225], [9.701, 8.421, 15.608], [4.906, 8.829, 22.222], [9.699, 6.392, 12.799], [1.406, 7.358, 20.836], [4.904, 2.112, 20.832], [4.905, 7.36, 20.834], [3.153, 10.118, 22.585], [7.438, 6.412, 14.233], [8.483, 10.034, 18.62], [1.274, 0.584, 16.849], [10.154, 0.755, 18.954], [8.534, 0.462, 16.775], [7.774, 8.31, 17.745], [10.153, 7.68, 22.651], [3.155, 6.241, 21.128], [2.9, 0.942, 18.895], [1.556, 5.219, 18.117], [4.612, 1.756, 16.091], [10.216, 2.261, 15.121], [6.654, 6.244, 21.126], [2.983, 2.354, 17.375], [10.159, 2.427, 22.645], [6.469, 3.988, 17.463], [8.405, 8.832, 22.223], [2.489, 2.222, 15.058], [8.41, 4.836, 20.646], [1.409, 2.112, 20.826], [1.4, 10.083, 20.638], [8.764, 2.969, 17.922], [6.657, 10.124, 22.594], [5.271, 4.743, 14.867], [4.91, 10.084, 20.639], [10.16, 4.87, 22.603], [1.577, 9.975, 18.469], [3.155, 2.424, 22.652], [6.657, 6.007, 19.052], [3.45, 7.376, 15.121], [4.901, 4.834, 20.646], [4.904, 3.577, 22.227], [6.131, 8.403, 14.828], [6.656, 4.87, 22.596], [4.714, 8.635, 16.256], [7.058, 4.662, 15.569], [9.673, 7.304, 17.252], [3.122, 6.038, 19.023], [8.404, 7.36, 20.834], [10.157, 0.992, 21.119], [6.655, 2.43, 22.648], [1.405, 8.827, 22.223], [6.655, 0.995, 21.12], [3.158, 7.678, 22.654], [10.154, 10.122, 22.594], [8.406, 2.111, 20.832], [2.792, 8.827, 17.327], [4.386, 3.084, 18.503], [1.408, 3.576, 22.224], [1.405, 4.832, 20.643], [6.09, 10.205, 16.535], [1.106, 3.235, 17.758], [8.869, 4.433, 14.52], [0.654, 6.422, 13.112], [3.134, 4.556, 16.917], [1.003, 6.602, 16.759], [7.448, 2.63, 15.48], [10.293, 8.769, 18.444], [3.284, 4.788, 14.267], [1.044, 1.979, 14.34], [6.82, 7.009, 17.776], [8.816, 2.792, 14.495], [8.1, 5.939, 16.954], [8.727, 0.686, 12.762], [3.718, 3.731, 12.383], [1.727, 8.384, 15.209], [1.378, 5.41, 14.014], [6.453, 7.472, 13.634]]}, "run_times": ["melt and quench of 2 cells with the learned potential PET-MAD, 64 runs (162 atoms): 1,854 to 4,591 s each on 4 vCPUs (AMD EPYC, Intel Xeon).", "r²SCAN relaxation, 128 runs (162 atoms): 320 to 6,192 s each on 16 vCPUs (AMD EPYC, Intel Xeon).", "HSE06 single point, 4 runs (162 atoms): 455 to 1,738 s each on 16 vCPUs (AMD EPYC, Intel Xeon)."]}